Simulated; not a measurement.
{"material": "amorphous SiO₂/largely crystalline HfO₂ with an oxide layer of 75% Sr and 25% Y", "family": "dipole layers between amorphous silica and largely crystalline hafnia", "design": {"dopant": "Y", "codopant": "Sr", "share": 75}, "added_cations_1e14_per_cm2": {"Sr": 5.44, "Y": 1.81}, "method": "Learned potentials made this structure. NEP89 quenched the two films, and PET-MAD relaxed them, and then, with every mass set to 25 u, melted the middle of the stack at 5000 K, held it at 3200 K for 4.5 ps, cooled it to 1400 K in 9 ps and then to 100 K, and relaxed it. r²SCAN at 500 eV (PAW, Γ point, dipole correction) then relaxed it for up to 12 steps, towards 0.12 eV/Å. Atoms tagged 0 stayed where the potentials put them, and those tagged 2 moved as one body. The undoped stacks' and crystalline oxides' values were calculated beforehand in the DFT code, with the same PAW files. A threshold shift is the vacuum step of a blank, which is the same stack with a layer of HfO₂, less this stack's.", "check_against_measurements": "This method missed its check: for six elements, differences between mean shifts were 0.32 V off, where 0.25 was allowed and predicting no change gives 0.44. That supports a large change's direction, and not its size. The other quantities are unchecked. Measured with Sr alone, in other stacks: the most negative of five caps of unknown dose (Kirsch et al., Applied Physics Letters, 2008), whose shifts were 0.25 to 0.6 V in size (Sivasubramani et al., VLSI Symposium 2007). Measured with Y alone, in other stacks: −0.14 V for 0.1 nm of its oxide, and −0.22 V for 0.7 nm (Zheng et al., IEEE Transactions on Electron Devices, 2022).", "limits": "There is no silicon channel, gate metal or fixed charge, and the layer was put at the interface by hand. The potentials have no explicit long-range electrostatics. PET-MAD's energies favour large dipoles more than r²SCAN's do, so it probably exaggerates differences between layers. The slab's free faces can set its gap. The melt's height is fixed by an assumed volume for each oxide, which the added thickness mostly repeats.", "note": "This is one small glass. Its step scatters from glass to glass by 0.6 to 1.2 V, depending on the layer, so only the mean of many is a prediction. A state's shares are as the DFT code divides it among the atoms, and another division would give other shares.", "zero_of_the_shifts": "The blank only adds HfO₂ to HfO₂, which should shift nothing, yet its vacuum step lies 0.26 ± 0.05 V from that of the stack with no layer, for an unknown cause. So the zero of these shifts is unsure by about that much, and those from the blank were mostly more negative than the measured ones.", "threshold_shift_of_all_cells_V": {"mean": -1.021, "standard_error": 0.069, "cells": 126, "mean_from_the_stack_with_no_layer": -0.76}, "r2SCAN": {"vacuum_step_hafnia_less_silica_eV": -1.045, "slab_gap_eV": 3.298, "highest_filled_state_shares": {"O": 0.93, "Si": 0.01, "Hf": 0.0, "Sr": 0.03, "Y": 0.03}, "lowest_empty_state_shares": {"O": 0.5, "Si": 0.01, "Hf": 0.31, "Sr": 0.18, "Y": 0.0}, "threshold_shift_V": -0.244, "largest_force_left_eV_per_angstrom": 0.327, "dopants": {"Sr": {"effective_coordination_number": 4.99, "oxygen_bond_angstrom": 2.517, "share_of_its_oxygens_on_Si": 0.58, "share_of_its_oxygens_on_Hf": 0.46}, "Y": {"effective_coordination_number": 5.22, "oxygen_bond_angstrom": 2.229, "share_of_its_oxygens_on_Si": 0.73, "share_of_its_oxygens_on_Hf": 0.18}}, "Si_O_Si_bridges": 42, "oxygens_on_one_Si": 12, "O_O_bonds": 0}, "structure_from_the_learned_potentials": {"cell_angstrom": [10.5, 10.5, 29.0], "elements": "O O O Si O Si Si Si Si O O O Si O O Si O O Si O Si O O Si O Si O Si O Si O O O O O Si O O Si O Si O O O O O O Si O O O O O O O Si O Si Si Si Si O Si O O O O O Si O O O O Hf O Hf Hf O O O O O O O O O Hf Hf O O O Hf O Hf O O O O Hf O Hf O O O Hf O Hf Hf O O O O Hf Hf Hf O Hf Hf O Hf O O O Hf Hf Hf O O O Hf O Hf O O O O O O O O Hf O O O Sr O Y O O O O O O Y Sr Sr Sr Sr Sr O O", "tags": "10100111100101111100001100001000111111010101001000010001111010110101010022122122122221112121112222212211211121221221111211112212122111212111122211111111111111111", "positions_angstrom": [[2.509, 5.208, 10.337], [8.64, 5.703, 7.508], [2.174, 9.793, 9.194], [5.654, 4.928, 6.698], [6.681, 10.021, 8.807], [5.439, 1.857, 9.319], [0.83, 6.94, 13.739], [2.379, 6.385, 11.512], [1.471, 4.748, 9.156], [6.353, 4.644, 8.144], [8.553, 8.902, 7.389], [1.391, 1.544, 9.792], [1.719, 0.686, 8.489], [7.892, 0.684, 12.05], [7.512, 6.287, 11.881], [9.077, 10.069, 11.635], [4.317, 2.877, 9.766], [10.439, 10.265, 12.422], [2.967, 1.622, 5.919], [2.766, 3.223, 5.608], [8.082, 9.222, 8.887], [2.188, 3.916, 7.977], [7.822, 7.767, 9.635], [0.546, 2.584, 10.707], [8.873, 7.211, 5.36], [7.969, 4.474, 8.354], [9.904, 9.843, 5.348], [2.728, 4.519, 6.562], [7.793, 3.48, 12.179], [0.227, 0.651, 5.889], [0.451, 7.987, 6.73], [4.494, 1.259, 5.426], [5.636, 4.636, 11.352], [9.089, 9.975, 9.95], [8.116, 4.653, 9.937], [3.011, 8.419, 9.224], [9.543, 2.065, 10.86], [6.032, 8.683, 11.197], [8.563, 2.838, 5.966], [4.874, 0.488, 10.167], [8.208, 5.837, 5.937], [6.92, 2.141, 10.033], [2.876, 1.287, 7.514], [5.508, 7.112, 14.734], [8.455, 3.114, 7.58], [5.592, 3.574, 5.832], [0.882, 6.539, 12.111], [9.53, 8.482, 6.176], [0.432, 0.506, 7.505], [6.58, 5.996, 5.89], [1.726, 0.815, 5.227], [2.694, 7.8, 10.709], [4.114, 5.325, 6.823], [0.811, 6.047, 8.516], [7.326, 1.817, 5.551], [7.42, 7.776, 11.219], [3.694, 2.777, 13.972], [3.36, 1.31, 14.712], [5.564, 9.561, 9.898], [1.43, 6.865, 7.264], [7.982, 2.111, 11.268], [1.761, 5.754, 6.113], [7.19, 4.764, 11.294], [0.304, 3.909, 9.808], [8.563, 4.352, 5.281], [3.379, 5.819, 12.618], [5.712, 1.647, 7.665], [4.582, 8.6, 9.093], [5.797, 2.002, 6.094], [8.422, 8.645, 12.125], [2.737, 7.598, 7.894], [9.898, 2.016, 5.585], [8.237, 3.079, 21.959], [9.71, 10.078, 23.344], [3.724, 1.541, 16.322], [9.712, 3.078, 23.344], [1.873, 8.328, 22.241], [6.945, 8.353, 20.118], [0.506, 4.826, 23.712], [2.986, 6.578, 21.956], [7.754, 4.655, 16.144], [5.707, 6.58, 21.762], [8.565, 1.329, 23.772], [3.314, 4.828, 23.77], [8.235, 6.581, 21.96], [1.752, 1.0, 14.62], [5.586, 3.259, 19.659], [2.83, 8.516, 18.319], [0.506, 8.329, 23.714], [6.918, 6.652, 18.045], [5.706, 10.078, 21.763], [5.606, 9.9, 19.66], [3.903, 10.435, 18.798], [0.266, 6.587, 19.548], [0.46, 3.077, 21.756], [5.754, 1.328, 23.719], [2.988, 3.078, 21.956], [8.566, 8.33, 23.773], [4.46, 3.077, 23.346], [4.479, 8.088, 19.434], [7.124, 1.329, 22.248], [3.313, 1.329, 23.769], [4.215, 0.125, 14.06], [1.462, 3.116, 17.917], [7.125, 4.829, 22.246], [9.653, 8.339, 19.624], [5.805, 6.596, 19.668], [0.198, 10.106, 19.605], [0.457, 10.077, 21.757], [6.948, 4.808, 20.055], [0.458, 6.579, 21.757], [8.567, 4.831, 23.772], [8.254, 8.346, 17.993], [7.122, 8.33, 22.249], [1.875, 4.827, 22.241], [1.568, 1.336, 19.981], [2.815, 4.694, 18.282], [2.652, 1.355, 18.067], [1.894, 6.594, 18.252], [4.457, 10.078, 23.347], [1.616, 8.441, 20.107], [9.232, 2.961, 18.065], [4.488, 5.102, 19.371], [8.229, 4.885, 17.993], [1.874, 1.329, 22.24], [9.711, 6.579, 23.344], [9.318, 10.299, 17.996], [5.755, 4.828, 23.716], [1.639, 4.729, 20.095], [4.458, 6.577, 23.346], [5.71, 3.077, 21.762], [8.107, 1.34, 18.556], [9.656, 4.865, 19.704], [3.556, 8.292, 16.554], [3.313, 8.328, 23.768], [3.629, 4.931, 16.513], [0.505, 1.329, 23.712], [6.602, 1.325, 20.086], [9.47, 6.561, 17.845], [9.468, 1.339, 20.034], [0.179, 3.105, 19.608], [2.985, 10.079, 21.957], [8.234, 10.079, 21.96], [5.754, 8.328, 23.721], [7.814, 6.582, 14.677], [8.132, 8.626, 16.094], [3.797, 3.702, 11.713], [1.354, 5.681, 14.614], [1.948, 8.14, 13.95], [6.762, 10.1, 18.065], [9.928, 7.486, 14.205], [6.658, 2.941, 18.033], [1.461, 2.901, 11.983], [3.479, 6.673, 14.995], [5.482, 3.582, 15.855], [5.607, 9.304, 15.602], [10.422, 9.624, 15.063], [2.33, 10.015, 12.402], [1.152, 3.386, 14.343], [3.856, 2.772, 18.852], [1.476, 10.081, 17.923]]}, "structure_after_r2SCAN": {"cell_angstrom": [10.5, 10.5, 29.0], "elements": "O O O Si O Si Si Si Si O O O Si O O Si O O Si O Si O O Si O Si O Si O Si O O O O O Si O O Si O Si O O O O O O Si O O O O O O O Si O Si Si Si Si O Si O O O O O Si O O O O Hf O Hf Hf O O O O O O O O O Hf Hf O O O Hf O Hf O O O O Hf O Hf O O O Hf O Hf Hf O O O O Hf Hf Hf O Hf Hf O Hf O O O Hf Hf Hf O O O Hf O Hf O O O O O O O O Hf O O O Sr O Y O O O O O O Y Sr Sr Sr Sr Sr O O", "tags": "10100111100101111100001100001000111111010101001000010001111010110101010022122122122221112121112222212211211121221221111211112212122111212111122211111111111111111", "positions_angstrom": [[2.452, 5.239, 10.314], [8.64, 5.703, 7.508], [2.221, 9.808, 9.164], [5.654, 4.928, 6.698], [6.681, 10.021, 8.807], [5.418, 1.845, 9.291], [1.202, 7.23, 13.746], [2.386, 6.447, 11.47], [1.443, 4.737, 9.14], [6.353, 4.644, 8.144], [8.553, 8.902, 7.389], [1.369, 1.481, 9.838], [1.719, 0.686, 8.489], [7.883, 0.69, 12.069], [7.604, 6.299, 11.838], [9.105, 10.112, 11.611], [4.292, 2.878, 9.664], [10.483, 10.416, 12.333], [2.967, 1.622, 5.919], [2.766, 3.223, 5.608], [8.082, 9.222, 8.887], [2.188, 3.916, 7.977], [7.823, 7.784, 9.65], [0.529, 2.566, 10.737], [8.873, 7.211, 5.36], [7.969, 4.474, 8.354], [9.904, 9.843, 5.348], [2.728, 4.519, 6.562], [7.701, 3.48, 12.18], [0.227, 0.651, 5.889], [0.451, 7.987, 6.73], [4.494, 1.259, 5.426], [5.684, 4.741, 11.156], [9.084, 10.004, 9.934], [8.185, 4.618, 9.928], [3.029, 8.42, 9.192], [9.498, 2.102, 10.862], [6.078, 8.757, 11.201], [8.563, 2.838, 5.966], [4.827, 0.479, 10.118], [8.208, 5.837, 5.937], [6.882, 2.111, 10.04], [2.876, 1.287, 7.514], [5.941, 7.715, 13.947], [8.455, 3.114, 7.58], [5.592, 3.574, 5.832], [0.958, 6.486, 12.227], [9.53, 8.482, 6.176], [0.432, 0.506, 7.505], [6.58, 5.996, 5.89], [1.726, 0.815, 5.227], [2.587, 7.838, 10.632], [4.114, 5.325, 6.823], [0.811, 6.047, 8.516], [7.326, 1.817, 5.551], [7.427, 7.807, 11.24], [3.875, 3.238, 13.679], [3.696, 1.756, 14.342], [5.57, 9.572, 9.89], [1.43, 6.865, 7.264], [7.941, 2.117, 11.266], [1.761, 5.754, 6.113], [7.234, 4.8, 11.249], [0.307, 3.858, 9.784], [8.563, 4.352, 5.281], [3.569, 5.958, 12.407], [5.712, 1.647, 7.665], [4.603, 8.562, 9.126], [5.797, 2.002, 6.094], [8.502, 8.66, 12.107], [2.737, 7.598, 7.894], [9.898, 2.016, 5.585], [8.536, 3.563, 21.176], [10.01, 10.562, 22.56], [4.596, 1.759, 15.719], [10.012, 3.562, 22.56], [2.173, 8.812, 21.457], [7.234, 8.823, 19.318], [0.806, 5.31, 22.928], [3.286, 7.062, 21.173], [8.236, 5.02, 15.444], [6.007, 7.064, 20.979], [8.865, 1.814, 22.989], [3.614, 5.312, 22.987], [8.534, 7.066, 21.176], [2.186, 1.652, 15.055], [5.829, 3.73, 18.895], [3.158, 8.982, 17.588], [0.805, 8.813, 22.931], [7.184, 7.088, 17.256], [6.006, 10.563, 20.979], [5.848, 10.403, 18.892], [4.124, 10.909, 18.091], [0.582, 7.066, 18.771], [0.759, 3.562, 20.972], [6.054, 1.812, 22.936], [3.288, 3.563, 21.172], [8.865, 8.815, 22.989], [4.76, 3.561, 22.563], [4.765, 8.571, 18.752], [7.423, 1.814, 21.464], [3.612, 1.813, 22.986], [4.104, 0.582, 13.342], [1.806, 3.642, 17.055], [7.424, 5.314, 21.462], [9.952, 8.832, 18.91], [6.063, 7.051, 18.888], [0.516, 10.586, 18.848], [0.757, 10.561, 20.973], [7.241, 5.295, 19.29], [0.757, 7.063, 20.974], [8.866, 5.315, 22.988], [8.488, 8.814, 17.381], [7.421, 8.814, 21.466], [2.175, 5.311, 21.457], [1.865, 1.825, 19.113], [3.169, 5.171, 17.504], [2.947, 1.783, 17.121], [2.242, 7.076, 17.522], [4.757, 10.562, 22.563], [1.909, 8.912, 19.354], [9.604, 3.384, 17.289], [4.739, 5.556, 18.753], [8.54, 5.306, 17.329], [2.174, 1.813, 21.456], [10.01, 7.063, 22.56], [9.627, 10.789, 17.27], [6.054, 5.312, 22.933], [1.95, 5.185, 19.309], [4.757, 7.061, 22.563], [6.009, 3.562, 20.978], [8.408, 1.823, 17.853], [9.979, 5.31, 18.928], [4.038, 8.795, 15.897], [3.612, 8.812, 22.985], [4.33, 5.418, 15.95], [0.805, 1.814, 22.928], [6.873, 1.822, 19.336], [9.724, 7.064, 17.162], [9.762, 1.822, 19.317], [0.541, 3.56, 18.812], [3.285, 10.563, 21.173], [8.534, 10.564, 21.176], [6.053, 8.812, 22.938], [8.187, 7.115, 14.312], [8.342, 9.232, 15.5], [3.842, 3.823, 11.543], [1.83, 6.071, 14.677], [2.349, 8.359, 13.464], [7.05, 10.636, 17.362], [10.398, 7.893, 14.29], [7.029, 3.482, 17.34], [1.425, 2.885, 12.02], [4.041, 7.086, 14.458], [6.003, 3.928, 15.117], [5.958, 9.92, 14.786], [10.656, 10.112, 14.927], [2.393, 10.23, 11.888], [1.198, 3.853, 14.388], [4.145, 3.229, 18.007], [1.75, 10.458, 17.16]]}, "run_times": ["melt and quench of 2 cells with the learned potential PET-MAD, 64 runs (161 atoms): 2,506 to 7,075 s each on 4 vCPUs (AMD EPYC, Intel Xeon).", "r²SCAN relaxation, 128 runs (161 atoms): 135 to 1,122 s each on 16 vCPUs (AMD EPYC, Intel Xeon).", "HSE06 single point, 4 runs (161 atoms): 545 to 1,214 s each on 16 vCPUs (AMD EPYC, Intel Xeon)."]}